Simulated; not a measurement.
{"formula": "MgVB14", "space_group": "Imma", "property": "relaxed structure and formation energy", "method": {"name": "r²SCAN", "program": "dft", "known_error": "On magnetic metals in our tests, it missed measured formation enthalpies by 0.08 eV per atom and volumes by 2% on average. Its competing phases and elements may have used any of our builds. Put on one zero, their energies agreed within 0.13 meV per atom in nine of ten, but about one magnetic run in fifty ended in another state."}, "notes": ["A learned potential took the relaxation's first steps, and DFT finished it. No distortion of lower symmetry was looked for, except any that an order of spins or orbitals brings, so the crystal may be unstable against one.", "The hull is built from a list of measured and predicted phases of these elements, in the same method. Most of those were relaxed by a learned potential and then loosely by DFT, which in a few left the potential's cell as it was.", "In our tests the cohesive energies of 22 transition metals missed by 0.4 eV per atom on average, and a compound carries its elements' errors in proportion.", "The states at the Fermi level are averaged over about 0.1 eV.", "A label such as B1 counts that element's sites, in the structure's order.", "The formation energy is relative to hcp Mg, bcc V and α-rhombohedral B.", "Our list of phases has no other structure of this formula, so none was compared.", "r²SCAN can give a metal moments that are too large, or that the real one lacks, and can choose the wrong order."], "structure": {"cell": {"a": 5.901, "b": 10.388, "c": 8.081}, "sites": [["Mg", "4e", 0, 0.25, 0.6452], ["V", "4c", 0.25, 0.25, 0.25], ["B", "8h", 0, 0.0845, 0.1751], ["B", "8h", 0, 0.1402, 0.3853], ["B", "8h", 0, 0.1677, 0.9724], ["B", "16j", 0.157, 0.0654, 0.8354], ["B", "16j", 0.2459, 0.0805, 0.0457]], "relaxed_in": "r²SCAN", "before_relaxation": {"source": "a calculated one from the Alexandria database", "space_group": "Imma", "cell": {"a": 5.889, "b": 10.378, "c": 8.087}, "sites": [["Mg", "4e", 0, 0.25, 0.6497], ["V", "4c", 0.25, 0.25, 0.25], ["B", "8h", 0, 0.0851, 0.175], ["B", "8h", 0, 0.142, 0.3854], ["B", "8h", 0, 0.1681, 0.9728], ["B", "16j", 0.157, 0.0655, 0.835], ["B", "16j", 0.2464, 0.0805, 0.0458]]}}, "values": {"formation_energy_eV_per_atom": -0.141, "energy_above_hull_meV_per_atom": 88, "cohesive_energy_eV_per_atom": 5.96, "band_gap_eV": 0.0, "states_at_fermi_level_per_eV_per_atom": 0.11, "unenhanced_sommerfeld_coefficient_mJ_per_K2_per_mol_of_atoms": 0.27, "density_g_per_cm3": 3.04, "volume_Å3_per_atom": 7.74, "magnetic_order": "antiferromagnetic", "kind_of_order_is_decided_in_this_method": true, "net_moment_μB_per_formula_unit": 0.0, "dimensions_of_bonding": 3, "is_polar": false, "nearest_neighbours_Å": {"B–B": 1.71, "V–B": 2.16, "Mg–B": 2.39}, "neighbours": {"Mg": "16 B at 2.39 to 2.79 Å [4 more B at 3.22 Å]", "V": "12 B (4 at 2.16, 4 at 2.34 and 4 at 2.41 Å) and 2 V at 2.95 Å [4 more B at 2.82 Å]", "B1": "6 B (3 at 1.79, 2 at 1.81 and 1 at 1.85 Å) and 2 V at 2.34 Å", "B2": "3 B (2 at 1.72 and 1 at 1.79 Å), 2 V at 2.16 Å and 1 Mg at 2.39 Å", "B3": "6 B at 1.71 to 1.85 Å and 1 Mg at 2.78 Å", "B4": "6 B at 1.76 to 1.87 Å and 2 Mg at 2.63 and 2.79 Å", "B5": "6 B at 1.72 to 1.87 Å, 1 V at 2.41 Å and 1 Mg at 2.78 Å"}, "shortest_distances_of_other_pairs_Å": {"Mg–Mg": 3.4, "Mg–V": 3.52}, "lowest_mixture_of_other_formulas": [{"formula": "Mg2B25", "space_group": "P-4n2", "share_of_atoms": 0.767, "formation_energy_eV_per_atom": -0.1, "structure_is_by_analogy": true}, {"formula": "VB2", "space_group": "P6/mmm", "share_of_atoms": 0.188, "formation_energy_eV_per_atom": -0.774, "structure_is_from": "the Materials Project"}, {"formula": "MgB7", "space_group": "Imma", "share_of_atoms": 0.045, "formation_energy_eV_per_atom": -0.16, "structure_is_from": "the Materials Project"}], "energy_above_that_mixture_meV_per_atom": 88}, "run_times": {"relaxation_and_ground_state": ["The learned potential PET-OMat, first guess at the structure, which DFT may not use (32 atoms): 10 s on 4 vCPUs (Intel Xeon).", "r²SCAN single point (32 atoms, 45 k-points, spin-polarised): 16 s on 4 vCPUs (Intel Xeon).", "r²SCAN single point, 11 runs: from 6 s (32 atoms, 192 k-points, light settings) to 49 s (64 atoms, 200 k-points, spin-polarised) on 16 vCPUs (Intel Xeon), summing to 4.7 min.", "r²SCAN relaxation, 2 runs (spin-polarised): 37 s (32 atoms, 192 k-points, 7 steps) and 70 s (64 atoms, 80 k-points, 8 steps) on 16 vCPUs (Intel Xeon).", "r²SCAN single point with band energies (64 atoms, 200 k-points, bands at 120 k-points, spin-polarised): 1.9 min on 16 vCPUs (Intel Xeon).", "Together these used 2.3 vCPU-hours."]}}